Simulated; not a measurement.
{"formula": "NiTi4S8", "space_group": "R-3m", "property": "orbital make-up of the electronic states", "method": {"name": "r²SCAN, with Löwdin's projections of the states", "program": "our DFT code", "known_error": "In our tests on 61 crystals, our DFT code and VASP agreed within 0.05 eV on a centre and 1 point on a share nine times in ten, but another choice of orbitals often changes a share by 10 to 60% of itself, and typically moves a centre by 0.1 eV, or by 0.3 for an early metal's d and 0.7 for a metal's p."}, "notes": ["Our DFT code projects the states on free atoms' orbitals, made orthogonal by Löwdin's method, and our own script averages over energy, so counts and shares are approximate.", "A shell's centre is the mean energy of the middle 80% of its filled states, over all its element's atoms, and its marks are the means around their 10% and 90% points. Its count includes its share of the bonds, so a formally empty shell has one too.", "Energies are from the Fermi level, and states are counted down to −12 eV, or −17 for Ti 3d and S 3p. A shell may have gaps between its marks, so its centre is a mean and needn't be a level. Weight in a distant band can pull a mark far out, and the centre too.", "Densities of states are of both spins, and are converged to about 5%, except beside narrow peaks and in dips. Those at the Fermi level are averaged over about 0.1 eV, so beside a steep edge they take in its tail.", "The rest of the states lies in shells that aren't named, such as most elements' outer s, or in no orbital, as between the atoms. Most metals' empty p shells aren't projected on, so their neighbours' counts and shares take in part of that weight.", "The remaining notes are on the crystal's structure and ground state.", "Without a U, r²SCAN can turn an insulating sulfide or selenide with moments into a metal, as r²SCAN did GaV₄S₈ in our tests, though most such metals had no gap in HSE06 either.", "r²SCAN can give a metal moments that are too large, or that the real one lacks, and can choose the wrong order."], "caution": "The crystal's structure or ground state is in some doubt; see the notes after the results.", "structure": {"cell": {"a": 6.831, "c": 17.797}, "sites": [["Ni", "3a", 0, 0, 0], ["Ti", "3b", 0, 0, 0.5], ["Ti", "9d", 0.5, 0, 0.5], ["S", "6c", 0, 0, 0.2456], ["S", "18h", 0.1642, 0.8358, 0.0854]], "relaxed_in": "r²SCAN", "starting_structure": "a calculated one from the Alexandria database"}, "values": {"filled_shells": {"Ni 3d": {"electrons_per_atom": 8.5, "centre_eV": -2.88, "lower_mark_eV": -5.0, "upper_mark_eV": -1.5}, "Ti 3d": {"electrons_per_atom": 2.7, "centre_eV": -3.5, "lower_mark_eV": null, "upper_mark_eV": -0.6}, "S 3p": {"electrons_per_atom": 4.6, "centre_eV": -3.73, "lower_mark_eV": -5.6, "upper_mark_eV": -1.8}}, "states_at_the_fermi_level_per_eV_per_atom": 0.47, "mean_states_per_eV_per_atom_in_ranges_from_the_fermi_level": {"−1.5 to 0 eV": 0.23, "−0.3 to 0 eV": 0.35, "0 to 0.3 eV": 0.65, "0 to 1.5 eV": 0.89}, "shares_at_the_fermi_level_percent": {"Ti 3d": 66, "Ni 3d": 19, "S 3p": 10, "the rest": 5}, "states_at_the_fermi_level_per_eV_per_atom_of_its_element": {"Ni 3d": 1.13, "Ti 3d": 1.0, "S 3p": 0.076}}, "ground_state": {"method": "r²SCAN", "program": "our DFT code", "energy_above_hull_meV_per_atom": 67, "magnetic_order": "ferrimagnetic", "kind_of_order_is_decided_in_this_method": false}, "notes_on_the_results": {"notes": ["Part of Ti 3d lies far down, among the s bands, which pull its lower mark down to −8.4 eV, so that isn't given as a value.", "Within 1.5 eV of the Fermi level the density of states, per eV and atom and averaged over about 0.1 eV, is highest (1.43) at the upper end of that range. Within 1.5 eV of the Fermi level it is lowest (0.031) at −0.70 eV.", "The remaining notes are on the crystal's structure and ground state.", "The crystal lies 67 meV per atom above another structure of this formula, one from the Materials Project in space group C2/m.", "The magnetic order is undecided, since the lowest states are too close to rank with confidence."]}, "run_times": {"this_property": ["Our DFT code, r²SCAN single point with density of states (13 atoms, 7×7×7 k-mesh, 12×12×12 k-mesh for the density of states, spin-polarised): 1.9 min on 16 vCPUs (Intel Xeon)."]}}